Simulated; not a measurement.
{"series": "On fluorinated anatase TiO₂(101), with 10.3 F per nm², a reagent hands one CH₃ to one Ti atom, and leaves with one of the surface's halogen atoms", "what_changes": "the reagent", "about": "These values are gathered from the members' own records, and the series may have further members that aren't given here. A pair of members is compared in the methods that have both. The methods disagree on it if two put it in opposite orders, each by more than any stated margin, and it's otherwise too close to tell if one is within that margin. Signs are counted likewise. A percentage is null where the mean size is within the margin. Agreement between methods doesn't show that they're right.", "quantities": [{"quantity": "the barrier from the lowest earlier minimum on the surface to the saddle, in eV", "methods_and_checks": ["A model of a step in thermal atomic layer etching. Materials and reagents are varied systematically, so this pair needn't be a known or workable etch. A star marks what is bound to the surface. Each gas is the one written molecule, though some would condense or form dimers, as those of Al and Ga do strongly. Plane-wave PAW DFT on slabs in the DFT code, with no zero-point terms. A learned potential proposed the structures, r²SCAN+rVV10 converged them, and any other method is a single point on those. This sort missed our check against the temperatures at which chlorosilanes begin to exchange Cl for F on fluoride powders, which tests only an order. Over 14 cases, the path's highest point over the free reagent in r²SCAN+rVV10 put 16 of 22 like pairs (73%) in the measured order, where the mark was 75% and chance gives 50%. No other reagent or sort of surface was tested. Si(CH₃)₄, which doesn't react, lay above SiCl₄ on 5 of the 5 fluorides that have both values, where the mark was 5 of 6. No single step's measured barrier was found. RPBE has no dispersion term, so can put a state that dispersion binds, as it does a large adsorbed molecule, far too high. The methods' agreement is therefore also counted without it. A search with twice the effort and another seed led DFT to a highest saddle or a product over 0.1 eV lower in 8 of 28 repeated cases (by up to 1.19 eV), and to another sort of outcome in 3. On bare oxides alone, it found a lower one in 4 of 7. "], "members": [{"member": "AlCl(CH₃)₂", "note": "F* + AlCl(CH₃)₂ → CH₃* + AlFCl(CH₃). Al goes to a terminal F of the same Ti atom. The Al–F bond is already made at the path's start, and its forming may have a barrier. In r²SCAN+rVV10 this path's own products lie 0.2 eV above the saddle. No path was converged up to one of its minima, so a higher saddle may lie there. The gap all but closes on the way. HSE06-D3(BJ) is less sure here. Its own record lists a doubt.", "r²SCAN+rVV10": 0.61, "HSE06-D3(BJ)": 0.46, "rev-vdW-DF2": 0.7, "RPBE": 1.04}, {"member": "Si(CH₃)₄", "note": "F* + Si(CH₃)₄ → CH₃* + SiF(CH₃)₃. Si goes to a terminal F of the same Ti atom.", "r²SCAN+rVV10": 1.99, "HSE06-D3(BJ)": 2.07, "rev-vdW-DF2": 2.0, "RPBE": 2.55}], "agreement": {"margin": 0.03, "all methods but RPBE": {"on_each_member's_sign": {"agree": 2, "disagree": 0}, "on_each_pair's_order": {"agree": 1, "disagree": 0}}, "all methods": {"on_each_member's_sign": {"agree": 2, "disagree": 0}, "on_each_pair's_order": {"agree": 1, "disagree": 0}}, "HSE06-D3(BJ) against r²SCAN+rVV10": {"on_each_member's_sign": {"agree": 2, "disagree": 0}, "on_each_pair's_order": {"agree": 1, "disagree": 0}, "mean_difference": -0.035, "mean_absolute_difference_as_percent_of_the_mean_size": 8.8, "mean_absolute_difference_in_changes_between_members_as_percent_of_their_mean_size": 16.7}, "rev-vdW-DF2 against r²SCAN+rVV10": {"on_each_member's_sign": {"agree": 2, "disagree": 0}, "on_each_pair's_order": {"agree": 1, "disagree": 0}, "mean_difference": 0.05, "mean_absolute_difference_as_percent_of_the_mean_size": 3.8, "mean_absolute_difference_in_changes_between_members_as_percent_of_their_mean_size": 5.8}, "RPBE against r²SCAN+rVV10": {"on_each_member's_sign": {"agree": 2, "disagree": 0}, "on_each_pair's_order": {"agree": 1, "disagree": 0}, "mean_difference": 0.495, "mean_absolute_difference_as_percent_of_the_mean_size": 38.1, "mean_absolute_difference_in_changes_between_members_as_percent_of_their_mean_size": 9.4}}}, {"quantity": "the largest rise on the whole way from the reactants to the products, any desorption included, in eV", "methods_and_checks": ["A model of a step in thermal atomic layer etching. Materials and reagents are varied systematically, so this pair needn't be a known or workable etch. A star marks what is bound to the surface. Each gas is the one written molecule, though some would condense or form dimers, as those of Al and Ga do strongly. Plane-wave PAW DFT on slabs in the DFT code, with no zero-point terms. A learned potential proposed the structures, r²SCAN+rVV10 converged them, and any other method is a single point on those. This sort missed our check against the temperatures at which chlorosilanes begin to exchange Cl for F on fluoride powders, which tests only an order. Over 14 cases, the path's highest point over the free reagent in r²SCAN+rVV10 put 16 of 22 like pairs (73%) in the measured order, where the mark was 75% and chance gives 50%. No other reagent or sort of surface was tested. Si(CH₃)₄, which doesn't react, lay above SiCl₄ on 5 of the 5 fluorides that have both values, where the mark was 5 of 6. No single step's measured barrier was found. RPBE has no dispersion term, so can put a state that dispersion binds, as it does a large adsorbed molecule, far too high. The methods' agreement is therefore also counted without it. A search with twice the effort and another seed led DFT to a highest saddle or a product over 0.1 eV lower in 8 of 28 repeated cases (by up to 1.19 eV), and to another sort of outcome in 3. On bare oxides alone, it found a lower one in 4 of 7. "], "members": [{"member": "AlCl(CH₃)₂", "note": "F* + AlCl(CH₃)₂ → CH₃* + AlFCl(CH₃). Al goes to a terminal F of the same Ti atom. The Al–F bond is already made at the path's start, and its forming may have a barrier. In r²SCAN+rVV10 this path's own products lie 0.2 eV above the saddle. No path was converged up to one of its minima, so a higher saddle may lie there. The gap all but closes on the way. In r²SCAN+rVV10 it is the leaving molecule's desorption (with any later settling of the surface), after the exchange, from the most strongly bound state that a separate search found, into which no path was calculated. Along the path alone it's 0.82 eV. Its own record lists a doubt.", "r²SCAN+rVV10": 0.97, "HSE06-D3(BJ)": 0.97, "rev-vdW-DF2": 0.72, "RPBE": 1.04}, {"member": "Si(CH₃)₄", "note": "F* + Si(CH₃)₄ → CH₃* + SiF(CH₃)₃. Si goes to a terminal F of the same Ti atom.", "r²SCAN+rVV10": 1.99, "HSE06-D3(BJ)": 2.07, "rev-vdW-DF2": 2.0, "RPBE": 2.78}], "agreement": {"margin": 0.03, "all methods but RPBE": {"on_each_member's_sign": {"agree": 2, "disagree": 0}, "on_each_pair's_order": {"agree": 1, "disagree": 0}}, "all methods": {"on_each_member's_sign": {"agree": 2, "disagree": 0}, "on_each_pair's_order": {"agree": 1, "disagree": 0}}, "HSE06-D3(BJ) against r²SCAN+rVV10": {"on_each_member's_sign": {"agree": 2, "disagree": 0}, "on_each_pair's_order": {"agree": 1, "disagree": 0}, "mean_difference": 0.04, "mean_absolute_difference_as_percent_of_the_mean_size": 2.7, "mean_absolute_difference_in_changes_between_members_as_percent_of_their_mean_size": 7.8}, "rev-vdW-DF2 against r²SCAN+rVV10": {"on_each_member's_sign": {"agree": 2, "disagree": 0}, "on_each_pair's_order": {"agree": 1, "disagree": 0}, "mean_difference": -0.12, "mean_absolute_difference_as_percent_of_the_mean_size": 8.8, "mean_absolute_difference_in_changes_between_members_as_percent_of_their_mean_size": 25.5}, "RPBE against r²SCAN+rVV10": {"on_each_member's_sign": {"agree": 2, "disagree": 0}, "on_each_pair's_order": {"agree": 1, "disagree": 0}, "mean_difference": 0.43, "mean_absolute_difference_as_percent_of_the_mean_size": 29.1, "mean_absolute_difference_in_changes_between_members_as_percent_of_their_mean_size": 70.6}}}, {"quantity": "the saddle's energy from the gas, in eV", "methods_and_checks": ["A model of a step in thermal atomic layer etching. Materials and reagents are varied systematically, so this pair needn't be a known or workable etch. A star marks what is bound to the surface. Each gas is the one written molecule, though some would condense or form dimers, as those of Al and Ga do strongly. Plane-wave PAW DFT on slabs in the DFT code, with no zero-point terms. A learned potential proposed the structures, r²SCAN+rVV10 converged them, and any other method is a single point on those. This sort missed our check against the temperatures at which chlorosilanes begin to exchange Cl for F on fluoride powders, which tests only an order. Over 14 cases, the path's highest point over the free reagent in r²SCAN+rVV10 put 16 of 22 like pairs (73%) in the measured order, where the mark was 75% and chance gives 50%. No other reagent or sort of surface was tested. Si(CH₃)₄, which doesn't react, lay above SiCl₄ on 5 of the 5 fluorides that have both values, where the mark was 5 of 6. No single step's measured barrier was found. RPBE has no dispersion term, so can put a state that dispersion binds, as it does a large adsorbed molecule, far too high. The methods' agreement is therefore also counted without it. A search with twice the effort and another seed led DFT to a highest saddle or a product over 0.1 eV lower in 8 of 28 repeated cases (by up to 1.19 eV), and to another sort of outcome in 3. On bare oxides alone, it found a lower one in 4 of 7. "], "members": [{"member": "AlCl(CH₃)₂", "note": "F* + AlCl(CH₃)₂ → CH₃* + AlFCl(CH₃). Al goes to a terminal F of the same Ti atom. The Al–F bond is already made at the path's start, and its forming may have a barrier. In r²SCAN+rVV10 this path's own products lie 0.2 eV above the saddle. No path was converged up to one of its minima, so a higher saddle may lie there. The gap all but closes on the way. Its own record lists a doubt.", "r²SCAN+rVV10": -0.21, "HSE06-D3(BJ)": -0.25, "rev-vdW-DF2": 0.01, "RPBE": 1.04}, {"member": "Si(CH₃)₄", "note": "F* + Si(CH₃)₄ → CH₃* + SiF(CH₃)₃. Si goes to a terminal F of the same Ti atom.", "r²SCAN+rVV10": 1.63, "HSE06-D3(BJ)": 1.62, "rev-vdW-DF2": 1.71, "RPBE": 2.78}], "agreement": {"margin": 0.03, "all methods but RPBE": {"on_each_member's_sign": {"agree": 1, "disagree": 0, "too_close_to_tell": 1}, "on_each_pair's_order": {"agree": 1, "disagree": 0}}, "all methods": {"on_each_member's_sign": {"agree": 1, "disagree": 1}, "on_each_pair's_order": {"agree": 1, "disagree": 0}}, "HSE06-D3(BJ) against r²SCAN+rVV10": {"on_each_member's_sign": {"agree": 2, "disagree": 0}, "on_each_pair's_order": {"agree": 1, "disagree": 0}, "mean_difference": -0.025, "mean_absolute_difference_as_percent_of_the_mean_size": 2.7, "mean_absolute_difference_in_changes_between_members_as_percent_of_their_mean_size": 1.6}, "rev-vdW-DF2 against r²SCAN+rVV10": {"on_each_member's_sign": {"agree": 1, "disagree": 0, "too_close_to_tell": 1}, "on_each_pair's_order": {"agree": 1, "disagree": 0}, "mean_difference": 0.15, "mean_absolute_difference_as_percent_of_the_mean_size": 16.3, "mean_absolute_difference_in_changes_between_members_as_percent_of_their_mean_size": 7.6}, "RPBE against r²SCAN+rVV10": {"on_each_member's_sign": {"agree": 1, "disagree": 1}, "on_each_pair's_order": {"agree": 1, "disagree": 0}, "mean_difference": 1.2, "mean_absolute_difference_as_percent_of_the_mean_size": 130.4, "mean_absolute_difference_in_changes_between_members_as_percent_of_their_mean_size": 5.4}}}, {"quantity": "the adsorption energy, in eV", "methods_and_checks": ["A model of a step in thermal atomic layer etching. Materials and reagents are varied systematically, so this pair needn't be a known or workable etch. A star marks what is bound to the surface. Each gas is the one written molecule, though some would condense or form dimers, as those of Al and Ga do strongly. Plane-wave PAW DFT on slabs in the DFT code, with no zero-point terms. A learned potential proposed the structures, r²SCAN+rVV10 converged them, and any other method is a single point on those. This sort missed our check against the temperatures at which chlorosilanes begin to exchange Cl for F on fluoride powders, which tests only an order. Over 14 cases, the path's highest point over the free reagent in r²SCAN+rVV10 put 16 of 22 like pairs (73%) in the measured order, where the mark was 75% and chance gives 50%. No other reagent or sort of surface was tested. Si(CH₃)₄, which doesn't react, lay above SiCl₄ on 5 of the 5 fluorides that have both values, where the mark was 5 of 6. No single step's measured barrier was found. RPBE has no dispersion term, so can put a state that dispersion binds, as it does a large adsorbed molecule, far too high. The methods' agreement is therefore also counted without it. A search with twice the effort and another seed led DFT to a highest saddle or a product over 0.1 eV lower in 8 of 28 repeated cases (by up to 1.19 eV), and to another sort of outcome in 3. On bare oxides alone, it found a lower one in 4 of 7. "], "members": [{"member": "AlCl(CH₃)₂", "note": "F* + AlCl(CH₃)₂ → CH₃* + AlFCl(CH₃). The gas is bound as an adduct, by its Al to the surface's F. The gap all but closes on the way. HSE06-D3(BJ) is less sure here. Its own record lists a doubt.", "r²SCAN+rVV10": -0.81, "HSE06-D3(BJ)": -0.71, "rev-vdW-DF2": -0.69, "RPBE": 0.0}, {"member": "Si(CH₃)₄", "note": "F* + Si(CH₃)₄ → CH₃* + SiF(CH₃)₃.", "r²SCAN+rVV10": -0.35, "HSE06-D3(BJ)": -0.45, "rev-vdW-DF2": -0.29, "RPBE": 0.24}], "agreement": {"margin": 0.03, "all methods but RPBE": {"on_each_member's_sign": {"agree": 2, "disagree": 0}, "on_each_pair's_order": {"agree": 1, "disagree": 0}}, "all methods": {"on_each_member's_sign": {"agree": 0, "disagree": 1, "too_close_to_tell": 1}, "on_each_pair's_order": {"agree": 1, "disagree": 0}}, "HSE06-D3(BJ) against r²SCAN+rVV10": {"on_each_member's_sign": {"agree": 2, "disagree": 0}, "on_each_pair's_order": {"agree": 1, "disagree": 0}, "mean_difference": 0.0, "mean_absolute_difference_as_percent_of_the_mean_size": 17.2, "mean_absolute_difference_in_changes_between_members_as_percent_of_their_mean_size": 43.5}, "rev-vdW-DF2 against r²SCAN+rVV10": {"on_each_member's_sign": {"agree": 2, "disagree": 0}, "on_each_pair's_order": {"agree": 1, "disagree": 0}, "mean_difference": 0.09, "mean_absolute_difference_as_percent_of_the_mean_size": 15.5, "mean_absolute_difference_in_changes_between_members_as_percent_of_their_mean_size": 13.0}, "RPBE against r²SCAN+rVV10": {"on_each_member's_sign": {"agree": 0, "disagree": 1, "too_close_to_tell": 1}, "on_each_pair's_order": {"agree": 1, "disagree": 0}, "mean_difference": 0.7, "mean_absolute_difference_as_percent_of_the_mean_size": 120.7, "mean_absolute_difference_in_changes_between_members_as_percent_of_their_mean_size": 47.8}}}, {"quantity": "the reaction energy, in eV", "methods_and_checks": ["A model of a step in thermal atomic layer etching. Materials and reagents are varied systematically, so this pair needn't be a known or workable etch. A star marks what is bound to the surface. Each gas is the one written molecule, though some would condense or form dimers, as those of Al and Ga do strongly. Plane-wave PAW DFT on slabs in the DFT code, with no zero-point terms. A learned potential proposed the structures, r²SCAN+rVV10 converged them, and any other method is a single point on those. This sort missed our check against the temperatures at which chlorosilanes begin to exchange Cl for F on fluoride powders, which tests only an order. Over 14 cases, the path's highest point over the free reagent in r²SCAN+rVV10 put 16 of 22 like pairs (73%) in the measured order, where the mark was 75% and chance gives 50%. No other reagent or sort of surface was tested. Si(CH₃)₄, which doesn't react, lay above SiCl₄ on 5 of the 5 fluorides that have both values, where the mark was 5 of 6. No single step's measured barrier was found. RPBE has no dispersion term, so can put a state that dispersion binds, as it does a large adsorbed molecule, far too high. The methods' agreement is therefore also counted without it. A search with twice the effort and another seed led DFT to a highest saddle or a product over 0.1 eV lower in 8 of 28 repeated cases (by up to 1.19 eV), and to another sort of outcome in 3. On bare oxides alone, it found a lower one in 4 of 7. "], "members": [{"member": "AlCl(CH₃)₂", "note": "F* + AlCl(CH₃)₂ → CH₃* + AlFCl(CH₃). The gap all but closes on the way. Its own record lists a doubt.", "r²SCAN+rVV10": -0.01, "HSE06-D3(BJ)": -0.12, "rev-vdW-DF2": 0.02, "RPBE": 0.2}, {"member": "Si(CH₃)₄", "note": "F* + Si(CH₃)₄ → CH₃* + SiF(CH₃)₃.", "r²SCAN+rVV10": 0.31, "HSE06-D3(BJ)": 0.2, "rev-vdW-DF2": 0.37, "RPBE": 0.52}], "agreement": {"margin": 0.03, "all methods but RPBE": {"on_each_member's_sign": {"agree": 1, "disagree": 0, "too_close_to_tell": 1}, "on_each_pair's_order": {"agree": 1, "disagree": 0}}, "all methods": {"on_each_member's_sign": {"agree": 1, "disagree": 1}, "on_each_pair's_order": {"agree": 1, "disagree": 0}}, "HSE06-D3(BJ) against r²SCAN+rVV10": {"on_each_member's_sign": {"agree": 1, "disagree": 0, "too_close_to_tell": 1}, "on_each_pair's_order": {"agree": 1, "disagree": 0}, "mean_difference": -0.11, "mean_absolute_difference_as_percent_of_the_mean_size": 68.7, "mean_absolute_difference_in_changes_between_members_as_percent_of_their_mean_size": 0.0}, "rev-vdW-DF2 against r²SCAN+rVV10": {"on_each_member's_sign": {"agree": 1, "disagree": 0, "too_close_to_tell": 1}, "on_each_pair's_order": {"agree": 1, "disagree": 0}, "mean_difference": 0.045, "mean_absolute_difference_as_percent_of_the_mean_size": 28.1, "mean_absolute_difference_in_changes_between_members_as_percent_of_their_mean_size": 9.4}, "RPBE against r²SCAN+rVV10": {"on_each_member's_sign": {"agree": 1, "disagree": 0, "too_close_to_tell": 1}, "on_each_pair's_order": {"agree": 1, "disagree": 0}, "mean_difference": 0.21, "mean_absolute_difference_as_percent_of_the_mean_size": 131.3, "mean_absolute_difference_in_changes_between_members_as_percent_of_their_mean_size": 0.0}}}]}